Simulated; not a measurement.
{"step": "HCl* → Cl* + H*", "covered_by": "OH*, 8 in the cell, or 5.1 a nm²", "face": "IrSi(011)", "about": "Part of a network of reactions for the thermal atomic layer deposition of IrSi on itself. The slab was cut from the crystal at rev-vdW-DF2's lattice (a = 5.556, b = 3.295, c = 6.265 Å), and is 7.4 Å thick, with its lowest 50% of atoms held and Si outermost. In rev-vdW-DF2 it had the lowest surface energy, by only 1 to 3%, of 38 endings of 9 low-index faces that aren't polar, each in its smallest cell, at chemical potentials midway between those of the film's equilibria with its two neighbouring solids. In rev-vdW-DF2's tests of this slab with Cl, CO and an adatom, a finer k-mesh than the energies' moved an energy of adsorption by up to 0.03 eV (1.6%), and more held layers by 0.07 eV (4.1%), where the percentages are of those energies' mean size.", "method": "Plane-wave PAW DFT in our DFT code. rev-vdW-DF2 made the structures and vibrations, from starts that learned potentials proposed, and r²SCAN+rVV10, optB88-vdW and RPBE are single points on those structures. optB88-vdW is close kin to rev-vdW-DF2, so their agreement shows little. RPBE has no dispersion, so it binds large fragments too weakly, to the slab and to each other. A star marks what is adsorbed. Energies are electronic, with no zero-point energy unless they say so. PET-MAD ran with D3 dispersion. The slab is Ir48Si48, with its lowest 48 atoms held, in a cell of 1.57 nm² by 22.5 Å, with a dipole correction. Its k-mesh is 2×2 shifted for structures and 2×2 shifted for energies, which are extrapolated from a Gaussian smearing of 0.2 eV. Each energy had a search for lower electronic states. rev-vdW-DF2's also tested for a magnet, and the other methods have spin only where it found one. In a bond or a structure the slab's atoms are marked (s) and the layer's (l), and z is from the slab's highest atom under the layer alone. Atoms count as bonded within 1.22 times the sum of their covalent radii plus 0.1 Å, and hollows of different stacking aren't told apart. Wavenumbers are with the slab held still, so by the reduced mass the stretch of a bond to one of its atoms is too low, by up to about half where that atom is much the lighter. The layer is held still too, so the stretch of a heavy atom's bond to one of its light atoms can be several times too low. The layer's copies are spectators, and whatever the equation names is added to them. Every structure has that same count, which stay whole on the slab but are arranged anew, and its energy is taken against the layer alone, as its own search arranged it, which needn't be the lowest way. What is added can squeeze the spectators into the rest of a small cell, which can cost more than on a wide face at this coverage. Only a metal atom that is added, bare or in a complex, may bond to spectators, and not if one of its ligands is their like. Any other bond to one counts as another species, and so as another step. Whether such a layer would form, or last at a process's temperature, isn't tested here. Each reactant and product is at its lowest found, in a cell of its own with the whole layer.", "the_layer_alone_in_rev-vdW-DF2": {"copies_by_their_bonds": {"O to 1 Si": 8}}, "search": "The learned potential PET-MAD began 18 scans and 40 guesses with the bonds half made, tried tops in 64 further arrangements of the spectators, and refined the lowest. DFT tried 2 of its lowest paths, and a lower one may exist. Moves between sites, of the spectators too, are taken to be faster than the step.", "known_errors": ["Against 15 barriers of small molecules on Ru, Rh, Ir and NiAl, derived from measurements (three are those of functionals that match molecular beams, one of them RPBE), the mean absolute error was 0.41 eV (46% of the mean size) in rev-vdW-DF2, 0.50 (55%) in r²SCAN+rVV10, 0.35 (39%) in optB88-vdW and 0.16 (18%) in RPBE. On average rev-vdW-DF2 put the 7 from the gas 0.56 eV (77%) too low, the 5 splittings on the surface 0.29 eV (31%) too low and the 3 recombinations 0.28 eV (22%) too high. In rev-vdW-DF2, 29 differences between them of over 0.2 eV (0.87 on average) were 58% off, and 86% had the right sign. So rev-vdW-DF2 missed our pass mark (0.2 eV and 25%, with differences under 50% off and 85% right in sign). RPBE met it. Trends between faces are barely tested. No measured case had a halogen, a precursor or a large ligand, or was on Mo or a silicide.", "That check is of clean faces. Among spectators only two values were checked, water's binding among O on Ru and CO's barrier to burning among O on Rh (with 0.44 of a layer, against the measured 0.5), and the mean absolute error was 0.18 eV (20% of the mean size) in rev-vdW-DF2, 0.33 (37%) in r²SCAN+rVV10, 0.18 (21%) in optB88-vdW and 0.27 (30%) in RPBE. These are too few for a pass.", "A lower arrangement may exist. A fragment that is no step's reactant has seldom had such a start.", "Of 161 random states and tops on covered faces, a search twice as long from another seed found one lower by over 0.1 eV for 29 (18%), by 1.12 eV at most, and only a higher one for 25. It found one for 1 of the 2 that had none.", "In 14 random cases with no spin in the narrower cells, VASP's r²SCAN+rVV10 gave the saddles' heights over their two ends within 0.008 eV of this program's on average (1.0% of their mean size), and 0.04 eV at worst."], "outcome": "The top is a saddle that was converged on DFT's forces, with a negative curvature along its mode. DFT relaxations from its two sides gave the structures before and after it. Those could stop at 0.05 eV/Å, so either may be a shelf and no true minimum.", "top_above_the_reactants_eV": {"covered": {"rev-vdW-DF2": 0.14, "r²SCAN+rVV10": 0.15, "optB88-vdW": 0.15, "RPBE": 0.34, "range": "0.20 eV, 103% of their mean size (0.01 eV without RPBE)"}, "clean": {"rev-vdW-DF2": 0.08, "r²SCAN+rVV10": 0.08, "optB88-vdW": 0.11, "RPBE": 0.23}}, "top_above_the_free_molecule_eV": {"covered": {"rev-vdW-DF2": -0.3, "r²SCAN+rVV10": -0.36, "optB88-vdW": -0.34, "RPBE": 0.31, "range": "0.67 eV, 205% of their mean size (0.06 eV without RPBE)", "signs": "differ, but only by RPBE's"}, "clean": {"rev-vdW-DF2": -0.26, "r²SCAN+rVV10": -0.31, "optB88-vdW": -0.26, "RPBE": 0.22}}, "top_above_the_products_eV": {"covered": {"rev-vdW-DF2": 0.84, "r²SCAN+rVV10": 1.03, "optB88-vdW": 0.78, "RPBE": 0.67, "range": "0.36 eV, 43% of their mean size (0.25 eV without RPBE)"}, "clean": {"rev-vdW-DF2": 1.47, "r²SCAN+rVV10": 1.75, "optB88-vdW": 1.43, "RPBE": 1.55}}, "reaction_energy_eV": {"covered": {"rev-vdW-DF2": -0.69, "r²SCAN+rVV10": -0.88, "optB88-vdW": -0.64, "RPBE": -0.34, "range": "0.54 eV, 85% of their mean size (0.24 eV without RPBE)", "signs": "agree"}, "clean": {"rev-vdW-DF2": -1.39, "r²SCAN+rVV10": -1.67, "optB88-vdW": -1.33, "RPBE": -1.32}}, "rise_of_the_top_from_the_clean_face_eV": {"rev-vdW-DF2": -0.04, "r²SCAN+rVV10": -0.04, "optB88-vdW": -0.08, "RPBE": 0.09, "range": "0.17 eV, of values near zero (0.04 eV without RPBE)", "signs": "differ, but only by RPBE's"}, "rates": {"about": "By transition-state theory, at kT/h over the highest in free energy of the top and the two sides, with no tunnelling, diffusion or count of equivalent paths. Where two fragments meet, a constant is per site, and is to be multiplied by both coverages. The adsorbate's atoms vibrate harmonically on a rigid slab, with imaginary modes and those under 50 cm⁻¹ raised to that, which understates the entropy of what is loosely bound. They leave out the layer's own vibrations and the entropy of its arrangements.", "°C": [200, 300, 400], "forward": {"rev-vdW-DF2_zero_point_change_to_the_top_eV": -0.08, "rev-vdW-DF2_prefactor_over_the_top_at_300_°C_per_s": "2.1e+12", "log10_rate_constant_per_s": {"rev-vdW-DF2": [11.6, 11.7, 11.8], "r²SCAN+rVV10": [11.6, 11.7, 11.8], "optB88-vdW": [11.6, 11.7, 11.8], "RPBE": [9.5, 10.0, 10.4], "range": [2.1, 1.7, 1.4], "range_without_RPBE": [0.0, 0.0, 0.0]}}, "backward": {"rev-vdW-DF2_zero_point_change_to_the_top_eV": -0.08, "rev-vdW-DF2_prefactor_over_the_top_at_300_°C_per_s": "1.1e+13", "log10_rate_constant_per_s": {"rev-vdW-DF2": [4.9, 6.4, 7.4], "r²SCAN+rVV10": [2.9, 4.7, 6.0], "optB88-vdW": [5.5, 6.8, 7.8], "RPBE": [6.7, 7.8, 8.6], "range": [3.8, 3.1, 2.6], "range_without_RPBE": [2.6, 2.1, 1.8]}}, "from_the_gas": {"about": "Of an ideal gas that is trapped at every collision, and then either leaves or takes this step, on 15 sites a nm². It assumes a free way to where the path begins, which may be a ready hole in the layer, so the real chance may be orders of magnitude lower.", "collisions_per_site_and_s_at_10_Pa": [13000.0, 12000.0, 11000.0], "log10_chance_per_collision_if_the_way_in_is_free": {"rev-vdW-DF2": [-0.1, -0.2, -0.3], "r²SCAN+rVV10": [0.0, -0.1, -0.2], "optB88-vdW": [0.0, -0.1, -0.2], "RPBE": [-5.6, -5.0, -4.6], "range": [5.6, 4.9, 4.4], "range_without_RPBE": [0.1, 0.1, 0.1]}}}, "in_rev-vdW-DF2": {"apart": {"HCl*": "it lies clear of the slab", "Cl*": "Cl to 2 Ir", "H*": "H to 1 Ir"}, "along_the_path": {"before": {"eV_against_the_top_on_the_structures_mesh": -0.06, "parting_Cl1–H2_Å": 1.35, "bonded": "no bond to the slab"}, "top": {"eV_against_the_top_on_the_structures_mesh": 0.0, "parting_Cl1–H2_Å": 1.44, "bonded": "no bond to the slab"}, "after": {"eV_against_the_top_on_the_structures_mesh": -0.41, "parting_Cl1–H2_Å": 2.46, "bonded": "Cl to 1 Ir; H to 1 Ir"}}, "at_the_top": {"bonds_to_the_slab_Å": "none, and the nearest contact is 2.08 Å", "own_bonds_Å": {"Cl1–H2": 1.44}, "bader_charge_e": -0.14, "bader_charges_e": {"Cl1": -0.39, "H2": 0.25}, "work_function_eV": {"the_layer_alone": 4.98, "with_it": 5.18}, "wavenumbers_cm-1": "81i 54 137 559 623 1078", "to_the_nearest_spectators_Å": ["Cl1–H(l) 2.31", "Cl1–O(l) 3.18", "Cl1–O(l) 3.52"], "structure_Å": "Cl1 0.00 0.00 2.01; H2 -0.55 0.72 0.89; H(l) 2.25 0.54 2.13; O(l) -3.15 0.14 1.66; O(l) 1.80 -3.01 1.68"}}, "doubts": ["The barrier to getting through the layer from the gas has no estimate here, and may be what limits this step."], "run_times": ["a search for a fragment's layers with the learned potential PET-MAD (152 atoms): 7,914 s on 16 vCPUs (AMD EPYC).", "anneals by molecular dynamics, and relaxations with a learned potential, and not DFT (112 atoms): 119 s on one shared H100.", "relaxations with a learned potential, and not DFT (112 atoms): 2 s on one shared H100.", "rev-vdW-DF2 relaxation of a slab in our DFT code, 4 runs (112 atoms): 109 to 252 s each on 16 vCPUs (AMD EPYC).", "rev-vdW-DF2 single point on a slab in our DFT code, with a search for lower electronic states, 4 runs (112 to 114 atoms): 70 to 432 s each on 16 vCPUs (AMD EPYC, Intel Xeon).", "a search for a fragment's poses with the learned potential PET-MAD (98 atoms): 233 s on 16 vCPUs (Intel Xeon).", "a search for a step's saddles with the learned potential PET-MAD, 2 runs (98 to 114 atoms): 788 to 1,669 s each on 16 vCPUs (AMD EPYC, Intel Xeon).", "a search for a fragment's poses among spectators with the learned potential PET-MAD (114 atoms): 504 s on 16 vCPUs (AMD EPYC).", "rev-vdW-DF2 search for a saddle and its ends in our DFT code, with the learned potential PET-MAD choosing the steps (114 atoms): 623 s on 16 vCPUs (AMD EPYC).", "r²SCAN+rVV10 single point on a slab in our DFT code, with a search for lower electronic states, 2 runs (112 to 114 atoms): 152 to 224 s each on 16 vCPUs (AMD EPYC, Intel Xeon).", "optB88-vdW single point on a slab in our DFT code, with a search for lower electronic states, 2 runs (112 to 114 atoms): 35 to 56 s each on 16 vCPUs (AMD EPYC).", "RPBE single point on a slab in our DFT code, with a search for lower electronic states, 2 runs (112 to 114 atoms): 30 to 50 s each on 16 vCPUs (AMD EPYC, Intel Xeon).", "rev-vdW-DF2 force constants of an adsorbate by finite differences in our DFT code (114 atoms): 208 s on 16 vCPUs (AMD EPYC)."]}